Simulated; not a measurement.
{"material": "OsO₂ on AlGaN₂(10-10)", "family": "contacts to nitride semiconductors", "design": {"semiconductor": "AlGaN2", "face": "(10-10)", "contact": "OsO2"}, "name": "OsO₂ on AlGaN₂(10-10)", "semiconductor": "AlGaN2", "semiconductor_face": "(10-10)", "contact": "OsO2", "contact_structure": "relaxed from COD 9007542", "contact_space_group": "P4_2/mnm", "spin": "none, so any magnetic order is left out", "terminating_element": null, "segregated_element": null, "method": "Periodic cells of alternating semiconductor and contact, each with two interfaces and its own orientation of the contact, which takes the strain. The learned potential PET-MAD chose each cell's endings and arrangement. Our DFT code then relaxed all but the semiconductor's middle in r²SCAN (PAW, 480 eV). A barrier joins r²SCAN's Fermi level to the bulk's HSE06 band edges through the electrostatic potential in that middle, with spin–orbit coupling in the valence edge. It is the named face's, and the interface energy is the mean of that face's and the opposite one's. The interface energy is against the bulk semiconductor and the strained contact, whose strain energy is the learned potential's, at the chemical potentials given, which are in the middle of any range that is left free, and against the pure element for any added atoms. That with no reservoir has each cell at the potentials that favour it least, of those that the two crystals allow with the difference between the two mixed elements held as given. A relaxation has settled once its forces are under 0.12 eV/Å and the next step promises under 0.03 eV, or once they are under 0.35 eV/Å and two steps have gained under 0.03 eV.", "check_against_measurements": {"summary": "This method failed its comparison with measurements on such contacts. Against published electron barriers of 13 contacts on GaN and AlN, it was 1.16 eV off (root mean square), though studies of n-type and p-type layers differ by more than that among themselves. Within one study, the difference between two contacts was 1.00 eV off, which is worse than the 0.42 eV of predicting none. AlGaN₂, BN, most compounds and interface energies are unchecked. That comparison came before the search was made to favour stoichiometric faces, and a rerun of most of its cases was still worse than predicting none. The calculated gaps of GaN and AlN are 3.15 and 5.61 eV, against a measured 3.43 (Liu et al., MRS Proceedings) and 6.02 (Physical Review B 82, 075208, 2010). So these values are this method's, and aren't known to be a real contact's.", "properties": {}}, "notes": ["this face is nonpolar, but the ordered crystal's two sides differ, so the barrier is one side's, and is rough, as the potential's slope in the semiconductor's middle is followed in a straight line to the face", "every interface is clean and at 0 K; the search lets the outer 3 to 4 Å of each crystal mix, which for a reactive metal can take up most or all of the contact, as that may be only 11 Å thick", "the search is short and can miss the lowest arrangement, and the barriers have no image lowering or band bending", "the k-mesh is shifted to leave out the zone's centre, so states at a band's very edge aren't sampled; a negative barrier means that the Fermi level lies in the band, and its size is rough", "VASP supplied the band edges' small steps from the k-mesh to the true extrema, and the spin–orbit shift", "the two mixed elements' chemical potentials differ as the energies of formation of AlN and GaN do, or as nearly as the contact allows", "in choosing the cells, any more or less N than a stoichiometric face has was priced at whichever end of the semiconductor's range of chemical potentials favours it least", "AlGaN₂ is an ordered crystal, which stands for the alloy with equal parts"], "caution": "Some of these results are doubtful; see the notes after them.", "electron_barrier_eV": 3.31, "hole_barrier_eV": 0.87, "hse06_band_gap_eV": 4.18, "interface_energy_J_per_m2": 0.0, "interface_energy_with_no_reservoir_J_per_m2": 0.84, "values_are": "means over the cells", "cells_without_a_result": 0, "barrier_standard_error_eV": 0.19, "barrier_standard_error_is": "from the 0.27 eV by which such a contact's cells usually scatter", "chemical_potentials_against_the_elements_eV": {"Al": -2.6, "Ga": -0.65, "N": -0.65, "Os": -1.57, "O": -0.79}, "cells": [{"contact_face": "(210)", "contact_strains_percent": [2.1, -1.5], "area_angstrom2": 64.1, "formula": "Al38Ga33N68O56Os25", "electron_barrier_eV": 3.38, "hole_barrier_eV": 0.81, "interface_energy_J_per_m2": -0.1, "rough_electron_barrier_at_the_opposite_face_eV": 2.28, "k_mesh": [4, 4, 1], "largest_force_eV_per_angstrom": 0.113, "relaxation_settled": true, "thickest_mixed_layer_angstrom": 1.2, "contact_atoms": 81, "contact_atoms_over_3.6_angstrom_from_the_semiconductors": 41, "structure_from_the_learned_potential": {"lattice_angstrom": [[6.291, 0.0, 0.0], [0.0, 10.195, 0.0], [-1.823, -3.956, 37.508]], "species": ["O", "O", "O", "O", "Os", "Os", "O", "O", "O", "O", "Os", "Os", "O", "O", "O", "O", "Os", "Os", "Al", "Al", "O", "O", "O", "O", "N", "N", "Al", "Al", "N", "N", "Al", "Al", "Ga", "Ga", "N", "N", "Ga", "Ga", "N", "N", "Al", "Al", "N", "N", "Al", "Al", "N", "N", "N", "N", "Ga", "Ga", "N", "N", "Ga", "Ga", "Al", "N", "Al", "N", "Al", "N", "Al", "N", "Ga", "N", "Ga", "N", "Ga", "N", "Ga", "N", "Al", "N", "Al", "N", "Al", "N", "Al", "N", "Ga", "N", "Ga", "N", "Ga", "N", "Ga", "N", "Al", "N", "Al", "N", "Al", "N", "Al", "N", "Ga", "N", "Ga", "N", "Ga", "N", "Ga", "N", "Al", "N", "Al", "N", "Al", "N", "Al", "N", "Ga", "N", "Ga", "N", "Ga", "N", "Ga", "N", "Al", "N", "Al", "N", "Al", "N", "Al", "N", "Ga", "N", "Ga", "N", "Ga", "N", "Ga", "N", "N", "N", "Al", "Al", "N", "N", "Al", "Al", "N", "N", "Ga", "Ga", "Ga", "Ga", "N", "N", "N", "N", "N", "N", "Al", "Al", "Al", "Al", "O", "O", "O", "O", "Os", "Os", "O", "O", "O", "O", "Ga", "Os", "O", "O", "O", "O", "Os", "Os", "O", "O", "O", "O", "Os", "Os", "O", "O", "O", "O", "Os", "Os", "O", "O", "O", "O", "Os", "Os", "O", "O", "O", "O", "Os", "Os", "O", "O", "O", "O", "Os", "Os", "O", "O", "O", "O", "Os", "Os", "O", "O", "O", "O", "Os", "Os"], "cartesian_positions_angstrom": [[3.765, 4.355, -15.92], [0.62, 4.355, -15.92], [5.628, 9.899, -15.558], [2.483, 9.899, -15.558], [5.295, 3.176, -15.613], [2.15, 3.176, -15.614], [2.341, 6.596, -15.189], [5.487, 6.596, -15.189], [0.603, 1.989, -15.095], [3.748, 1.989, -15.096], [0.93, 0.108, -14.427], [4.076, 0.108, -14.428], [4.09, 8.453, -13.807], [0.945, 8.453, -13.807], [4.991, 3.454, -13.628], [1.846, 3.454, -13.628], [5.644, 7.345, -13.333], [2.499, 7.345, -13.333], [0.23, 2.691, -13.13], [3.375, 2.691, -13.13], [5.861, 0.84, -12.996], [2.715, 0.84, -12.996], [0.791, 6.11, -12.801], [3.936, 6.109, -12.801], [6.07, 8.297, -11.478], [2.924, 8.297, -11.478], [6.133, 10.192, -11.361], [2.988, 10.192, -11.361], [0.133, 3.246, -11.355], [3.279, 3.246, -11.355], [0.217, 5.149, -11.296], [3.363, 5.149, -11.296], [4.572, 7.633, -10.49], [1.427, 7.633, -10.49], [1.446, 0.589, -10.468], [4.591, 0.589, -10.468], [4.816, 2.577, -10.437], [1.671, 2.577, -10.437], [1.753, 5.683, -10.37], [4.899, 5.683, -10.37], [1.517, 10.204, -8.639], [4.663, 10.204, -8.639], [1.516, 8.312, -8.668], [4.661, 8.312, -8.668], [1.642, 5.105, -8.582], [4.787, 5.105, -8.582], [1.611, 3.206, -8.616], [4.756, 3.206, -8.616], [6.248, 0.578, -7.729], [3.102, 0.578, -7.729], [6.251, 7.648, -7.738], [3.106, 7.648, -7.738], [3.198, 5.685, -7.693], [0.053, 5.685, -7.693], [3.174, 2.541, -7.71], [0.028, 2.541, -7.71], [3.139, 0.007, -5.904], [3.138, 8.309, -5.916], [3.154, 5.108, -5.888], [3.15, 3.211, -5.9], [-0.006, 0.007, -5.904], [-0.008, 8.309, -5.916], [0.009, 5.108, -5.888], [0.004, 3.211, -5.9], [1.573, 7.647, -4.994], [1.573, 5.681, -4.994], [1.573, 2.55, -4.994], [1.573, 0.584, -4.994], [4.718, 7.647, -4.994], [4.718, 5.681, -4.994], [4.718, 2.55, -4.994], [4.718, 0.584, -4.994], [4.718, 0.012, -3.178], [4.718, 8.314, -3.178], [4.718, 5.109, -3.178], [4.718, 3.217, -3.178], [1.573, 0.012, -3.178], [1.573, 8.314, -3.178], [1.573, 5.109, -3.178], [1.573, 3.217, -3.178], [3.145, 7.647, -2.27], [3.145, 5.681, -2.27], [3.145, 2.55, -2.27], [3.145, 0.584, -2.27], [0.0, 7.647, -2.27], [0.0, 5.681, -2.27], [0.0, 2.55, -2.27], [0.0, 0.584, -2.27], [0.0, 0.012, -0.454], [0.0, 8.314, -0.454], [0.0, 5.109, -0.454], [0.0, 3.217, -0.454], [3.145, 0.012, -0.454], [3.145, 8.314, -0.454], [3.145, 5.109, -0.454], [3.145, 3.217, -0.454], [4.718, 7.647, 0.454], [4.718, 5.681, 0.454], [4.718, 2.55, 0.454], [4.718, 0.584, 0.454], [1.573, 7.647, 0.454], [1.573, 5.681, 0.454], [1.573, 2.55, 0.454], [1.573, 0.584, 0.454], [1.573, 0.012, 2.27], [1.573, 8.314, 2.27], [1.573, 5.109, 2.27], [1.573, 3.217, 2.27], [4.718, 0.012, 2.27], [4.718, 8.314, 2.27], [4.718, 5.109, 2.27], [4.718, 3.217, 2.27], [0.0, 7.647, 3.178], [0.0, 5.681, 3.178], [0.0, 2.55, 3.178], [0.0, 0.584, 3.178], [3.145, 7.647, 3.178], [3.145, 5.681, 3.178], [3.145, 2.55, 3.178], [3.145, 0.584, 3.178], [3.145, 0.012, 4.994], [3.145, 8.314, 4.994], [3.145, 5.109, 4.994], [3.145, 3.217, 4.994], [0.0, 0.012, 4.994], [0.0, 8.314, 4.994], [0.0, 5.109, 4.994], [0.0, 3.217, 4.994], [1.584, 7.668, 5.904], [1.591, 5.708, 5.912], [1.551, 2.52, 5.885], [1.57, 0.565, 5.879], [4.73, 7.669, 5.905], [4.737, 5.709, 5.912], [4.696, 2.52, 5.885], [4.715, 0.565, 5.879], [1.404, 3.256, 7.653], [4.55, 3.255, 7.653], [4.798, 5.108, 7.72], [1.652, 5.108, 7.72], [1.652, 8.301, 7.756], [4.798, 8.301, 7.759], [1.563, 10.25, 7.779], [4.709, 10.251, 7.78], [6.273, 0.669, 8.522], [3.127, 0.668, 8.522], [2.927, 2.526, 8.559], [6.073, 2.527, 8.559], [3.23, 7.599, 8.6], [0.086, 7.6, 8.601], [3.272, 5.665, 8.711], [0.127, 5.666, 8.714], [5.311, 3.492, 10.32], [2.165, 3.49, 10.318], [0.403, 8.537, 10.338], [3.521, 8.532, 10.342], [3.668, 4.609, 10.341], [0.522, 4.612, 10.346], [5.264, 2.107, 11.557], [2.119, 2.117, 11.566], [5.214, 0.287, 11.65], [2.07, 0.293, 11.649], [3.673, 5.699, 11.77], [0.575, 5.698, 11.777], [0.502, 9.198, 11.87], [3.635, 9.196, 11.874], [3.694, 2.353, 12.364], [0.545, 2.351, 12.364], [5.213, 8.081, 12.506], [2.064, 8.133, 12.568], [2.106, 6.14, 12.902], [5.247, 6.147, 13.012], [2.102, 4.269, 13.703], [5.249, 4.307, 13.682], [3.654, 9.928, 13.895], [0.498, 9.928, 13.897], [3.672, 3.169, 14.199], [0.53, 3.168, 14.199], [3.702, 6.542, 14.154], [0.485, 6.548, 14.164], [2.1, 2.001, 14.593], [5.245, 1.996, 14.588], [2.083, 10.289, 15.066], [5.229, 10.294, 15.069], [2.084, 8.4, 15.581], [5.229, 8.408, 15.592], [3.671, 3.865, 15.982], [0.52, 3.865, 15.982], [3.657, 7.236, 15.966], [0.512, 7.238, 15.969], [3.655, 0.483, 16.247], [0.514, 0.483, 16.247], [2.088, 6.095, 16.424], [5.234, 6.099, 16.444], [2.093, 4.258, 17.125], [5.238, 4.26, 17.128], [2.083, 2.378, 17.703], [5.228, 2.38, 17.703], [3.654, 7.923, 17.803], [0.504, 7.924, 17.806], [3.652, 1.206, 18.078], [0.507, 1.206, 18.078], [3.671, 4.661, 18.275], [0.528, 4.661, 18.275], [2.079, 10.227, 18.439], [5.224, 10.227, 18.438], [2.08, 8.333, 18.964], [5.224, 8.333, 18.963], [2.137, 6.489, 19.659], [5.282, 6.489, 19.658], [3.644, 1.914, 19.928], [0.498, 1.914, 19.928], [3.725, 5.328, 20.104], [0.58, 5.328, 20.104], [3.639, 8.768, 20.088], [0.494, 8.768, 20.088], [2.144, 4.166, 20.528], [5.29, 4.166, 20.528], [2.067, 2.292, 21.116], [5.213, 2.292, 21.116]]}, "structure_relaxed_in_r2scan": {"lattice_angstrom": [[6.291, 0.0, 0.0], [0.0, 10.195, 0.0], [-1.821, -3.902, 37.47]], "species": ["O", "O", "O", "O", "Os", "Os", "O", "O", "O", "O", "Os", "Os", "O", "O", "O", "O", "Os", "Os", "Al", "Al", "O", "O", "O", "O", "N", "N", "Al", "Al", "N", "N", "Al", "Al", "Ga", "Ga", "N", "N", "Ga", "Ga", "N", "N", "Al", "Al", "N", "N", "Al", "Al", "N", "N", "N", "N", "Ga", "Ga", "N", "N", "Ga", "Ga", "Al", "N", "Al", "N", "Al", "N", "Al", "N", "Ga", "N", "Ga", "N", "Ga", "N", "Ga", "N", "Al", "N", "Al", "N", "Al", "N", "Al", "N", "Ga", "N", "Ga", "N", "Ga", "N", "Ga", "N", "Al", "N", "Al", "N", "Al", "N", "Al", "N", "Ga", "N", "Ga", "N", "Ga", "N", "Ga", "N", "Al", "N", "Al", "N", "Al", "N", "Al", "N", "Ga", "N", "Ga", "N", "Ga", "N", "Ga", "N", "Al", "N", "Al", "N", "Al", "N", "Al", "N", "Ga", "N", "Ga", "N", "Ga", "N", "Ga", "N", "N", "N", "Al", "Al", "N", "N", "Al", "Al", "N", "N", "Ga", "Ga", "Ga", "Ga", "N", "N", "N", "N", "N", "N", "Al", "Al", "Al", "Al", "O", "O", "O", "O", "Os", "Os", "O", "O", "O", "O", "Ga", "Os", "O", "O", "O", "O", "Os", "Os", "O", "O", "O", "O", "Os", "Os", "O", "O", "O", "O", "Os", "Os", "O", "O", "O", "O", "Os", "Os", "O", "O", "O", "O", "Os", "Os", "O", "O", "O", "O", "Os", "Os", "O", "O", "O", "O", "Os", "Os", "O", "O", "O", "O", "Os", "Os"], "cartesian_positions_angstrom": [[3.759, 4.32, -15.926], [0.613, 4.319, -15.926], [5.606, 9.871, -15.547], [2.461, 9.872, -15.547], [5.29, 3.151, -15.63], [2.146, 3.151, -15.628], [2.331, 6.568, -15.181], [5.475, 6.565, -15.18], [0.596, 1.978, -15.063], [3.744, 1.978, -15.07], [0.917, 0.073, -14.421], [4.061, 0.081, -14.424], [4.117, 8.448, -13.798], [0.968, 8.441, -13.795], [5.008, 3.438, -13.643], [1.864, 3.44, -13.643], [5.646, 7.332, -13.338], [2.505, 7.335, -13.338], [0.241, 2.675, -13.14], [3.386, 2.678, -13.137], [5.846, 0.837, -12.987], [2.7, 0.839, -12.987], [0.822, 6.133, -12.819], [3.964, 6.127, -12.818], [6.082, 8.304, -11.459], [2.937, 8.304, -11.46], [6.121, 10.192, -11.357], [2.976, 10.193, -11.356], [0.14, 3.259, -11.368], [3.285, 3.259, -11.366], [0.229, 5.164, -11.315], [3.374, 5.163, -11.313], [4.577, 7.658, -10.49], [1.431, 7.658, -10.49], [1.435, 0.6, -10.457], [4.581, 0.6, -10.457], [4.822, 2.582, -10.445], [1.676, 2.582, -10.445], [1.761, 5.7, -10.382], [4.907, 5.7, -10.381], [1.514, 10.21, -8.632], [4.66, 10.21, -8.632], [1.516, 8.318, -8.66], [4.661, 8.318, -8.66], [1.642, 5.112, -8.592], [4.787, 5.112, -8.592], [1.612, 3.212, -8.625], [4.758, 3.212, -8.624], [6.245, 0.586, -7.724], [3.099, 0.586, -7.724], [6.25, 7.649, -7.735], [3.105, 7.649, -7.734], [3.2, 5.688, -7.696], [0.054, 5.688, -7.696], [3.174, 2.547, -7.714], [0.029, 2.547, -7.714], [3.138, 0.008, -5.901], [3.138, 8.309, -5.916], [3.154, 5.109, -5.889], [3.15, 3.212, -5.906], [-0.008, 0.008, -5.901], [-0.007, 8.309, -5.916], [0.008, 5.109, -5.889], [0.005, 3.212, -5.905], [1.573, 7.647, -4.994], [1.573, 5.681, -4.994], [1.573, 2.55, -4.994], [1.573, 0.584, -4.994], [4.718, 7.647, -4.994], [4.718, 5.681, -4.994], [4.718, 2.55, -4.994], [4.718, 0.584, -4.994], [4.718, 0.012, -3.178], [4.718, 8.314, -3.178], [4.718, 5.109, -3.178], [4.718, 3.217, -3.178], [1.573, 0.012, -3.178], [1.573, 8.314, -3.178], [1.573, 5.109, -3.178], [1.573, 3.217, -3.178], [3.145, 7.647, -2.27], [3.145, 5.681, -2.27], [3.145, 2.55, -2.27], [3.145, 0.584, -2.27], [0.0, 7.647, -2.27], [0.0, 5.681, -2.27], [0.0, 2.55, -2.27], [0.0, 0.584, -2.27], [0.0, 0.012, -0.454], [0.0, 8.314, -0.454], [0.0, 5.109, -0.454], [0.0, 3.217, -0.454], [3.145, 0.012, -0.454], [3.145, 8.314, -0.454], [3.145, 5.109, -0.454], [3.145, 3.217, -0.454], [4.718, 7.647, 0.454], [4.718, 5.681, 0.454], [4.718, 2.55, 0.454], [4.718, 0.584, 0.454], [1.573, 7.647, 0.454], [1.573, 5.681, 0.454], [1.573, 2.55, 0.454], [1.573, 0.584, 0.454], [1.573, 0.012, 2.27], [1.573, 8.314, 2.27], [1.573, 5.109, 2.27], [1.573, 3.217, 2.27], [4.718, 0.012, 2.27], [4.718, 8.314, 2.27], [4.718, 5.109, 2.27], [4.718, 3.217, 2.27], [0.0, 7.647, 3.178], [0.0, 5.681, 3.178], [0.0, 2.55, 3.178], [0.0, 0.584, 3.178], [3.145, 7.647, 3.178], [3.145, 5.681, 3.178], [3.145, 2.55, 3.178], [3.145, 0.584, 3.178], [3.145, 0.012, 4.994], [3.145, 8.314, 4.994], [3.145, 5.109, 4.994], [3.145, 3.217, 4.994], [0.0, 0.012, 4.994], [0.0, 8.314, 4.994], [0.0, 5.109, 4.994], [0.0, 3.217, 4.994], [1.583, 7.666, 5.903], [1.591, 5.706, 5.912], [1.552, 2.522, 5.886], [1.57, 0.567, 5.882], [4.728, 7.666, 5.903], [4.736, 5.706, 5.911], [4.697, 2.522, 5.886], [4.716, 0.568, 5.882], [1.398, 3.254, 7.66], [4.543, 3.254, 7.659], [4.798, 5.108, 7.718], [1.652, 5.108, 7.719], [1.653, 8.3, 7.753], [4.799, 8.301, 7.752], [1.56, 10.246, 7.776], [4.708, 10.246, 7.776], [6.272, 0.664, 8.531], [3.127, 0.663, 8.529], [2.927, 2.523, 8.566], [6.072, 2.523, 8.568], [3.233, 7.606, 8.602], [0.086, 7.607, 8.605], [3.27, 5.665, 8.717], [0.124, 5.665, 8.718], [5.315, 3.476, 10.332], [2.17, 3.479, 10.328], [0.405, 8.551, 10.346], [3.536, 8.55, 10.344], [3.67, 4.607, 10.34], [0.519, 4.61, 10.344], [5.265, 2.088, 11.569], [2.119, 2.099, 11.57], [5.222, 0.266, 11.677], [2.078, 0.272, 11.66], [3.672, 5.702, 11.777], [0.578, 5.701, 11.781], [0.517, 9.189, 11.886], [3.642, 9.189, 11.884], [3.692, 2.343, 12.38], [0.547, 2.341, 12.381], [5.22, 8.082, 12.511], [2.076, 8.129, 12.562], [2.11, 6.136, 12.895], [5.252, 6.14, 13.008], [2.104, 4.271, 13.702], [5.249, 4.321, 13.672], [3.651, 9.942, 13.906], [0.497, 9.941, 13.904], [3.672, 3.174, 14.201], [0.534, 3.174, 14.202], [3.704, 6.545, 14.152], [0.492, 6.547, 14.16], [2.098, 1.995, 14.596], [5.244, 1.994, 14.585], [2.083, 10.287, 15.067], [5.228, 10.293, 15.071], [2.086, 8.413, 15.575], [5.232, 8.411, 15.58], [3.666, 3.852, 15.978], [0.522, 3.852, 15.977], [3.664, 7.23, 15.946], [0.512, 7.231, 15.948], [3.658, 0.492, 16.248], [0.506, 0.491, 16.248], [2.089, 6.082, 16.41], [5.235, 6.085, 16.415], [2.096, 4.251, 17.119], [5.241, 4.253, 17.121], [2.082, 2.379, 17.69], [5.228, 2.382, 17.685], [3.656, 7.918, 17.779], [0.513, 7.918, 17.782], [3.655, 1.207, 18.07], [0.508, 1.206, 18.07], [3.669, 4.669, 18.274], [0.525, 4.669, 18.273], [2.08, 10.223, 18.443], [5.226, 10.226, 18.443], [2.084, 8.323, 18.947], [5.23, 8.325, 18.946], [2.142, 6.494, 19.641], [5.288, 6.494, 19.638], [3.643, 1.929, 19.908], [0.496, 1.93, 19.908], [3.725, 5.338, 20.09], [0.579, 5.339, 20.09], [3.652, 8.754, 20.071], [0.502, 8.754, 20.073], [2.14, 4.176, 20.514], [5.285, 4.175, 20.515], [2.07, 2.313, 21.102], [5.216, 2.313, 21.105]]}}, {"contact_face": "(210)", "contact_strains_percent": [2.1, -1.5], "area_angstrom2": 64.1, "formula": "Al37Ga36N71O57Os25", "electron_barrier_eV": 3.24, "hole_barrier_eV": 0.94, "interface_energy_J_per_m2": 0.1, "rough_electron_barrier_at_the_opposite_face_eV": 3.2, "k_mesh": [4, 4, 1], "largest_force_eV_per_angstrom": 0.053, "relaxation_settled": true, "thickest_mixed_layer_angstrom": 1.3, "contact_atoms": 82, "contact_atoms_over_3.6_angstrom_from_the_semiconductors": 40, "structure_from_the_learned_potential": {"lattice_angstrom": [[6.291, 0.0, 0.0], [0.0, 10.195, 0.0], [-1.253, 1.088, 38.94]], "species": ["O", "O", "O", "O", "Os", "Os", "O", "O", "O", "O", "Os", "Al", "O", "O", "O", "O", "O", "O", "Os", "Os", "O", "O", "Ga", "Ga", "Ga", "Ga", "N", "N", "N", "N", "N", "N", "N", "N", "Al", "Al", "Al", "Al", "Ga", "Ga", "N", "N", "Ga", "Ga", "N", "N", "N", "N", "Al", "Al", "N", "N", "Al", "Al", "Ga", "Ga", "N", "N", "Ga", "Ga", "N", "N", "Al", "N", "Al", "N", "Al", "N", "Al", "N", "Ga", "N", "Ga", "N", "Ga", "N", "Ga", "N", "Al", "N", "Al", "N", "Al", "N", "Al", "N", "Ga", "N", "Ga", "N", "Ga", "N", "Ga", "N", "Al", "N", "Al", "N", "Al", "N", "Al", "N", "Ga", "N", "Ga", "N", "Ga", "N", "Ga", "N", "Al", "N", "Al", "N", "Al", "N", "Al", "N", "Ga", "N", "Ga", "N", "Ga", "N", "Ga", "N", "Al", "N", "Al", "N", "Al", "N", "Al", "N", "Ga", "N", "Ga", "N", "Ga", "N", "Ga", "N", "N", "N", "Al", "Al", "N", "N", "Al", "Al", "N", "N", "Ga", "Ga", "Ga", "Ga", "N", "N", "N", "O", "N", "N", "Al", "Al", "Al", "Al", "O", "O", "O", "Os", "O", "Os", "O", "O", "O", "O", "Os", "Os", "O", "O", "O", "O", "Os", "Os", "O", "O", "O", "O", "Os", "Os", "O", "O", "O", "O", "Os", "Os", "O", "O", "O", "O", "Os", "Os", "O", "O", "O", "O", "Os", "Os", "O", "O", "O", "O", "Os", "Os", "O", "O", "O", "O", "Os", "Os", "O", "O", "O", "O", "Os", "Os"], "cartesian_positions_angstrom": [[2.192, 9.486, -17.297], [5.337, 9.487, -17.292], [0.633, 3.834, -16.927], [3.735, 3.83, -16.92], [0.629, 0.466, -16.918], [3.761, 0.467, -16.919], [3.74, 7.196, -16.613], [0.591, 7.197, -16.614], [5.342, 1.603, -16.439], [2.196, 1.609, -16.452], [5.338, 3.436, -15.802], [2.196, 3.441, -15.734], [2.15, 5.346, -15.299], [5.298, 5.332, -15.249], [3.791, 9.883, -15.091], [0.645, 9.879, -15.091], [0.727, 3.038, -14.634], [3.702, 3.041, -14.627], [3.715, 6.432, -14.613], [0.59, 6.434, -14.61], [2.15, 7.702, -14.42], [5.295, 7.697, -14.42], [2.222, 9.577, -14.146], [5.367, 9.566, -14.141], [0.632, 2.026, -13.085], [3.767, 2.022, -13.077], [0.465, 5.833, -13.047], [3.593, 5.831, -13.049], [5.416, 0.839, -12.922], [2.269, 0.823, -12.906], [0.136, 3.167, -11.489], [3.281, 3.167, -11.485], [6.255, 8.393, -11.388], [3.109, 8.388, -11.384], [0.122, 5.052, -11.308], [3.266, 5.052, -11.307], [6.048, 10.202, -11.224], [2.9, 10.196, -11.219], [4.693, 7.698, -10.596], [1.545, 7.698, -10.595], [4.83, 5.66, -10.474], [1.683, 5.66, -10.471], [4.809, 2.548, -10.444], [1.663, 2.548, -10.443], [4.517, 0.629, -10.325], [1.37, 0.63, -10.321], [4.704, 8.287, -8.658], [1.557, 8.287, -8.657], [4.766, 5.134, -8.629], [1.621, 5.134, -8.628], [4.756, 3.236, -8.643], [1.61, 3.237, -8.642], [4.647, 10.178, -8.571], [1.5, 10.178, -8.569], [3.136, 7.653, -7.755], [6.281, 7.653, -7.754], [3.184, 5.683, -7.724], [0.038, 5.683, -7.724], [3.17, 2.547, -7.726], [0.024, 2.547, -7.726], [3.089, 0.586, -7.677], [6.233, 0.586, -7.676], [3.137, 0.001, -5.887], [3.144, 8.301, -5.906], [3.152, 5.113, -5.908], [3.15, 3.216, -5.906], [-0.008, 0.001, -5.886], [-0.002, 8.301, -5.906], [0.007, 5.113, -5.908], [0.005, 3.216, -5.906], [1.573, 7.647, -4.994], [1.573, 5.681, -4.994], [1.573, 2.55, -4.994], [1.573, 0.584, -4.994], [4.718, 7.647, -4.994], [4.718, 5.681, -4.994], [4.718, 2.55, -4.994], [4.718, 0.584, -4.994], [4.718, 0.012, -3.178], [4.718, 8.314, -3.178], [4.718, 5.109, -3.178], [4.718, 3.217, -3.178], [1.573, 0.012, -3.178], [1.573, 8.314, -3.178], [1.573, 5.109, -3.178], [1.573, 3.217, -3.178], [3.145, 7.647, -2.27], [3.145, 5.681, -2.27], [3.145, 2.55, -2.27], [3.145, 0.584, -2.27], [0.0, 7.647, -2.27], [0.0, 5.681, -2.27], [0.0, 2.55, -2.27], [0.0, 0.584, -2.27], [0.0, 0.012, -0.454], [0.0, 8.314, -0.454], [0.0, 5.109, -0.454], [0.0, 3.217, -0.454], [3.145, 0.012, -0.454], [3.145, 8.314, -0.454], [3.145, 5.109, -0.454], [3.145, 3.217, -0.454], [4.718, 7.647, 0.454], [4.718, 5.681, 0.454], [4.718, 2.55, 0.454], [4.718, 0.584, 0.454], [1.573, 7.647, 0.454], [1.573, 5.681, 0.454], [1.573, 2.55, 0.454], [1.573, 0.584, 0.454], [1.573, 0.012, 2.27], [1.573, 8.314, 2.27], [1.573, 5.109, 2.27], [1.573, 3.217, 2.27], [4.718, 0.012, 2.27], [4.718, 8.314, 2.27], [4.718, 5.109, 2.27], [4.718, 3.217, 2.27], [0.0, 7.647, 3.178], [0.0, 5.681, 3.178], [0.0, 2.55, 3.178], [0.0, 0.584, 3.178], [3.145, 7.647, 3.178], [3.145, 5.681, 3.178], [3.145, 2.55, 3.178], [3.145, 0.584, 3.178], [3.145, 0.012, 4.994], [3.145, 8.314, 4.994], [3.145, 5.109, 4.994], [3.145, 3.217, 4.994], [0.0, 0.012, 4.994], [0.0, 8.314, 4.994], [0.0, 5.109, 4.994], [0.0, 3.217, 4.994], [1.594, 7.631, 5.879], [1.545, 5.674, 5.931], [1.556, 2.549, 5.914], [1.579, 0.6, 5.841], [4.738, 7.632, 5.878], [4.691, 5.675, 5.93], [4.715, 2.549, 5.91], [4.724, 0.6, 5.842], [1.762, 8.343, 7.663], [4.9, 8.342, 7.662], [1.644, 10.232, 7.688], [4.784, 10.231, 7.69], [4.67, 3.235, 7.762], [1.486, 3.229, 7.774], [4.582, 5.115, 7.802], [1.426, 5.114, 7.803], [0.065, 0.555, 8.436], [3.208, 0.585, 8.442], [3.1, 2.436, 8.494], [3.371, 7.717, 8.536], [0.225, 7.732, 8.539], [6.226, 2.395, 8.609], [2.965, 5.744, 8.687], [6.111, 5.756, 8.688], [2.622, 2.478, 10.43], [5.684, 2.524, 10.446], [0.904, 7.508, 10.441], [4.048, 7.506, 10.441], [5.656, 6.393, 10.469], [2.509, 6.394, 10.469], [0.919, 8.909, 11.649], [4.061, 8.906, 11.653], [0.943, 0.537, 11.686], [4.081, 0.529, 11.708], [2.482, 5.299, 11.89], [2.505, 1.806, 11.95], [5.628, 5.315, 11.904], [5.65, 1.781, 12.087], [5.636, 8.659, 12.452], [2.487, 8.654, 12.455], [0.924, 2.926, 12.585], [4.098, 2.927, 12.602], [0.92, 4.846, 13.114], [4.065, 4.843, 13.116], [4.065, 6.684, 13.798], [0.92, 6.684, 13.798], [5.655, 1.083, 13.932], [2.51, 1.069, 13.975], [5.639, 7.825, 14.291], [2.493, 7.826, 14.294], [2.493, 4.436, 14.256], [5.64, 4.441, 14.258], [4.07, 8.988, 14.678], [0.922, 8.988, 14.68], [4.074, 0.698, 15.154], [0.93, 0.699, 15.153], [4.075, 2.581, 15.686], [0.925, 2.581, 15.685], [2.498, 7.116, 16.08], [5.644, 7.116, 16.079], [2.498, 3.739, 16.092], [5.644, 3.742, 16.091], [2.502, 0.313, 16.325], [5.647, 0.312, 16.323], [4.07, 4.886, 16.541], [0.926, 4.885, 16.543], [4.071, 6.725, 17.226], [0.926, 6.725, 17.226], [4.071, 8.61, 17.781], [0.926, 8.609, 17.783], [2.502, 3.041, 17.921], [5.646, 3.042, 17.92], [2.498, 9.781, 18.158], [5.644, 9.781, 18.156], [2.502, 6.327, 18.383], [5.641, 6.326, 18.381], [4.072, 0.758, 18.533], [0.926, 0.755, 18.532], [4.075, 2.646, 19.078], [0.929, 2.643, 19.076], [4.073, 4.488, 19.757], [0.928, 4.488, 19.748], [2.496, 9.062, 19.988], [5.642, 9.063, 19.988], [2.497, 5.628, 20.214], [5.648, 5.628, 20.212], [2.504, 2.246, 20.227], [5.649, 2.246, 20.228], [4.071, 6.79, 20.616], [0.926, 6.792, 20.607], [4.068, 8.675, 21.165], [0.922, 8.67, 21.163]]}, "structure_relaxed_in_r2scan": {"lattice_angstrom": [[6.291, 0.0, 0.0], [0.0, 10.195, 0.0], [-1.255, 1.109, 38.885]], "species": ["O", "O", "O", "O", "Os", "Os", "O", "O", "O", "O", "Os", "Al", "O", "O", "O", "O", "O", "O", "Os", "Os", "O", "O", "Ga", "Ga", "Ga", "Ga", "N", "N", "N", "N", "N", "N", "N", "N", "Al", "Al", "Al", "Al", "Ga", "Ga", "N", "N", "Ga", "Ga", "N", "N", "N", "N", "Al", "Al", "N", "N", "Al", "Al", "Ga", "Ga", "N", "N", "Ga", "Ga", "N", "N", "Al", "N", "Al", "N", "Al", "N", "Al", "N", "Ga", "N", "Ga", "N", "Ga", "N", "Ga", "N", "Al", "N", "Al", "N", "Al", "N", "Al", "N", "Ga", "N", "Ga", "N", "Ga", "N", "Ga", "N", "Al", "N", "Al", "N", "Al", "N", "Al", "N", "Ga", "N", "Ga", "N", "Ga", "N", "Ga", "N", "Al", "N", "Al", "N", "Al", "N", "Al", "N", "Ga", "N", "Ga", "N", "Ga", "N", "Ga", "N", "Al", "N", "Al", "N", "Al", "N", "Al", "N", "Ga", "N", "Ga", "N", "Ga", "N", "Ga", "N", "N", "N", "Al", "Al", "N", "N", "Al", "Al", "N", "N", "Ga", "Ga", "Ga", "Ga", "N", "N", "N", "O", "N", "N", "Al", "Al", "Al", "Al", "O", "O", "O", "Os", "O", "Os", "O", "O", "O", "O", "Os", "Os", "O", "O", "O", "O", "Os", "Os", "O", "O", "O", "O", "Os", "Os", "O", "O", "O", "O", "Os", "Os", "O", "O", "O", "O", "Os", "Os", "O", "O", "O", "O", "Os", "Os", "O", "O", "O", "O", "Os", "Os", "O", "O", "O", "O", "Os", "Os", "O", "O", "O", "O", "Os", "Os"], "cartesian_positions_angstrom": [[2.198, 9.465, -17.272], [5.343, 9.468, -17.27], [0.642, 3.819, -16.905], [3.744, 3.817, -16.898], [0.636, 0.444, -16.872], [3.763, 0.444, -16.872], [3.744, 7.193, -16.608], [0.593, 7.194, -16.602], [5.35, 1.59, -16.388], [2.2, 1.588, -16.413], [5.347, 3.413, -15.785], [2.204, 3.415, -15.712], [2.166, 5.329, -15.292], [5.31, 5.323, -15.257], [3.803, 9.822, -15.07], [0.661, 9.818, -15.069], [0.73, 3.037, -14.619], [3.71, 3.037, -14.617], [3.729, 6.399, -14.606], [0.607, 6.401, -14.61], [2.166, 7.638, -14.405], [5.308, 7.64, -14.414], [2.238, 9.524, -14.08], [5.384, 9.516, -14.08], [0.643, 2.026, -13.058], [3.781, 2.023, -13.054], [0.479, 5.798, -13.054], [3.621, 5.796, -13.049], [5.425, 0.843, -12.928], [2.279, 0.83, -12.913], [0.133, 3.176, -11.483], [3.279, 3.176, -11.479], [6.251, 8.405, -11.443], [3.106, 8.4, -11.438], [0.124, 5.057, -11.294], [3.27, 5.057, -11.29], [6.044, 10.216, -11.226], [2.897, 10.21, -11.22], [4.689, 7.709, -10.61], [1.541, 7.708, -10.61], [4.83, 5.677, -10.463], [1.683, 5.677, -10.465], [4.81, 2.556, -10.434], [1.663, 2.556, -10.434], [4.511, 0.636, -10.325], [1.364, 0.637, -10.322], [4.703, 8.296, -8.677], [1.556, 8.295, -8.677], [4.765, 5.14, -8.621], [1.619, 5.141, -8.621], [4.754, 3.241, -8.639], [1.608, 3.242, -8.639], [4.643, 10.186, -8.57], [1.497, 10.186, -8.569], [3.134, 7.658, -7.76], [6.279, 7.658, -7.759], [3.183, 5.692, -7.722], [0.038, 5.692, -7.721], [3.168, 2.549, -7.72], [0.023, 2.549, -7.719], [3.084, 0.589, -7.678], [6.229, 0.589, -7.677], [3.136, 0.001, -5.885], [3.144, 8.303, -5.914], [3.151, 5.115, -5.905], [3.15, 3.218, -5.907], [-0.009, 0.001, -5.884], [-0.002, 8.303, -5.914], [0.006, 5.115, -5.905], [0.005, 3.218, -5.907], [1.573, 7.647, -4.994], [1.573, 5.681, -4.994], [1.573, 2.55, -4.994], [1.573, 0.584, -4.994], [4.718, 7.647, -4.994], [4.718, 5.681, -4.994], [4.718, 2.55, -4.994], [4.718, 0.584, -4.994], [4.718, 0.012, -3.178], [4.718, 8.314, -3.178], [4.718, 5.109, -3.178], [4.718, 3.217, -3.178], [1.573, 0.012, -3.178], [1.573, 8.314, -3.178], [1.573, 5.109, -3.178], [1.573, 3.217, -3.178], [3.145, 7.647, -2.27], [3.145, 5.681, -2.27], [3.145, 2.55, -2.27], [3.145, 0.584, -2.27], [0.0, 7.647, -2.27], [0.0, 5.681, -2.27], [0.0, 2.55, -2.27], [0.0, 0.584, -2.27], [0.0, 0.012, -0.454], [0.0, 8.314, -0.454], [0.0, 5.109, -0.454], [0.0, 3.217, -0.454], [3.145, 0.012, -0.454], [3.145, 8.314, -0.454], [3.145, 5.109, -0.454], [3.145, 3.217, -0.454], [4.718, 7.647, 0.454], [4.718, 5.681, 0.454], [4.718, 2.55, 0.454], [4.718, 0.584, 0.454], [1.573, 7.647, 0.454], [1.573, 5.681, 0.454], [1.573, 2.55, 0.454], [1.573, 0.584, 0.454], [1.573, 0.012, 2.27], [1.573, 8.314, 2.27], [1.573, 5.109, 2.27], [1.573, 3.217, 2.27], [4.718, 0.012, 2.27], [4.718, 8.314, 2.27], [4.718, 5.109, 2.27], [4.718, 3.217, 2.27], [0.0, 7.647, 3.178], [0.0, 5.681, 3.178], [0.0, 2.55, 3.178], [0.0, 0.584, 3.178], [3.145, 7.647, 3.178], [3.145, 5.681, 3.178], [3.145, 2.55, 3.178], [3.145, 0.584, 3.178], [3.145, 0.012, 4.994], [3.145, 8.314, 4.994], [3.145, 5.109, 4.994], [3.145, 3.217, 4.994], [0.0, 0.012, 4.994], [0.0, 8.314, 4.994], [0.0, 5.109, 4.994], [0.0, 3.217, 4.994], [1.592, 7.629, 5.874], [1.548, 5.672, 5.936], [1.559, 2.548, 5.902], [1.578, 0.599, 5.852], [4.737, 7.63, 5.873], [4.693, 5.673, 5.935], [4.713, 2.548, 5.9], [4.724, 0.598, 5.853], [1.766, 8.332, 7.666], [4.908, 8.332, 7.666], [1.637, 10.217, 7.689], [4.779, 10.216, 7.692], [4.659, 3.232, 7.764], [1.488, 3.228, 7.772], [4.586, 5.114, 7.799], [1.434, 5.112, 7.8], [0.06, 0.549, 8.456], [3.203, 0.565, 8.459], [3.09, 2.419, 8.492], [3.374, 7.71, 8.535], [0.228, 7.718, 8.536], [6.22, 2.395, 8.56], [2.973, 5.737, 8.698], [6.118, 5.743, 8.699], [2.615, 2.466, 10.445], [5.673, 2.481, 10.453], [0.901, 7.502, 10.455], [4.045, 7.5, 10.455], [5.652, 6.379, 10.47], [2.507, 6.379, 10.469], [0.914, 8.918, 11.647], [4.06, 8.915, 11.651], [0.927, 0.553, 11.715], [4.079, 0.543, 11.733], [2.484, 5.282, 11.904], [2.5, 1.811, 11.972], [5.626, 5.288, 11.912], [5.646, 1.791, 12.094], [5.633, 8.666, 12.466], [2.485, 8.666, 12.466], [0.913, 2.929, 12.58], [4.088, 2.926, 12.605], [0.919, 4.841, 13.109], [4.064, 4.838, 13.11], [4.064, 6.681, 13.779], [0.922, 6.683, 13.78], [5.658, 1.089, 13.923], [2.514, 1.07, 13.978], [5.641, 7.821, 14.292], [2.494, 7.821, 14.288], [2.493, 4.427, 14.251], [5.641, 4.43, 14.252], [4.069, 8.993, 14.681], [0.925, 8.993, 14.679], [4.075, 0.707, 15.147], [0.934, 0.705, 15.146], [4.073, 2.58, 15.677], [0.931, 2.58, 15.679], [2.5, 7.117, 16.059], [5.643, 7.118, 16.059], [2.5, 3.744, 16.082], [5.646, 3.744, 16.082], [2.504, 0.318, 16.312], [5.651, 0.31, 16.314], [4.072, 4.894, 16.529], [0.927, 4.896, 16.525], [4.073, 6.729, 17.209], [0.927, 6.728, 17.21], [4.073, 8.611, 17.75], [0.927, 8.609, 17.752], [2.504, 3.054, 17.913], [5.648, 3.053, 17.907], [2.5, 9.786, 18.134], [5.645, 9.784, 18.136], [2.499, 6.322, 18.371], [5.645, 6.324, 18.369], [4.076, 0.762, 18.52], [0.926, 0.76, 18.518], [4.076, 2.64, 19.068], [0.93, 2.639, 19.067], [4.075, 4.48, 19.751], [0.93, 4.48, 19.732], [2.498, 9.076, 19.956], [5.637, 9.073, 19.959], [2.503, 5.629, 20.195], [5.647, 5.629, 20.194], [2.503, 2.235, 20.223], [5.652, 2.238, 20.223], [4.073, 6.8, 20.59], [0.928, 6.81, 20.577], [4.067, 8.683, 21.129], [0.922, 8.676, 21.13]]}}], "notes_on_the_results": {"notes": ["a negative interface energy may mean that the two crystals gain by reacting, or may come from where a free chemical potential was put in its range. The barrier is that of the arrangements found, and another search could give a different one", "the search could add or remove atoms at the chemical potentials given, as if from a reservoir, and the interface energy includes what that gained; had the two crystals been their only source, with pure elements left over or the alloy's proportions shifted, the same cells would give 0.84 J/m², or less if those elements reacted in turn"]}, "run_times": ["structure search with the learned potential PET-MAD, 3 runs (220 to 230 atoms): 1,079 to 1,344 s each on 16 vCPUs (AMD EPYC).", "r²SCAN relaxation in our DFT code, 2 runs (220 to 226 atoms): 275 to 407 s each on 16 vCPUs (AMD EPYC, Intel Xeon).", "r²SCAN single point in our DFT code (220 atoms): 1,266 s on 16 vCPUs (AMD EPYC).", "r²SCAN single point in our DFT code (226 atoms): 334 s on 16 vCPUs (AMD EPYC)."]}